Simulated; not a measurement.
{"formula": "Cs4PuCl6", "space_group": "Cmce", "property": "orbital make-up of the electronic states", "method": {"name": "r²SCAN+U (U = 1 eV on Pu), with Löwdin's projections of the states", "program": "dft", "known_error": "We haven't tested it with a U on an f shell, and without a U another choice of orbitals often changes a share by 10 to 60% of itself, and typically moves a centre by 0.1 eV, or by 0.3 for an early metal's d and 0.7 for a metal's p."}, "notes": ["The DFT code projects the states on free atoms' orbitals, made orthogonal by Löwdin's method, and our own script averages over energy, so counts and shares are approximate.", "A shell's centre is the mean energy of the middle 80% of its filled states, over all its element's atoms, and its marks are the means around their 10% and 90% points. Its count includes its share of the bonds, so a formally empty shell has one too.", "Energies are from the valence-band top, and states are counted down to −12 eV, or −17 for Cs 5p, Pu 6d and Cl 3p. A shell may have gaps between its marks, so its centre is a mean and needn't be a level. Weight in a distant band can pull a mark far out, and the centre too.", "The U lowers the filled states of the shell that it acts on and raises the empty ones, so these figures depend on its size.", "In reality the 5f states of Pu are much changed by spin–orbit coupling and by correlation, which are left out, so their figures are only a rough guide.", "The shares of the highest filled and the lowest empty state are means over any states that are degenerate with them. Those within 0.3 eV can differ, since a flatter band nearby can outweigh that state.", "The empty d shell of Cs isn't projected on, so the other atoms' shares take in part of that weight.", "The d shell of Pu is wide enough to take in part of the neighbours' states, so its weight in the filled states can be too high.", "These states are calculated without spin–orbit coupling, which would split Cs 5p.", "The remaining notes are on the crystal's structure and ground state.", "In our tests, r²SCAN+U put plutonium's dihalides, Pu₂Cl₅ and Pu₂Br₅ 40 to 110 meV per atom below mixtures of the metal and the trihalide. That is doubtful, since a study of the phase diagram of Pu and PuCl₃ found no lower chloride (Los Alamos report LADC-5728).", "The ground state's two gaps alone don't show whether spin–orbit coupling has inverted the bands.", "With spin–orbit coupling a gap in r²SCAN+U is usually too narrow, unless the bands are inverted, so it needn't be nearer the real one than the gap without.", "r²SCAN+U can choose the wrong magnetic order, or give one to a crystal that really has none."], "caution": "Some of these results are doubtful; see the notes after them.", "structure": {"cell": {"a": 13.877, "b": 12.783, "c": 9.57}, "sites": [["Cs", "8e", 0.25, 0.1142, 0.25], ["Cs", "8f", 0, 0.1794, 0.6159], ["Pu", "4a", 0, 0, 0], ["Cl", "8f", 0, 0.0791, 0.2827], ["Cl", "16g", 0.1486, 0.1439, 0.9147]], "relaxed_in": "r²SCAN+U (U = 1 eV on Pu)", "starting_structure": "a calculated one from the Alexandria database"}, "values": {"filled_shells": {"Cs 5p": {"electrons_per_atom": 6.0, "centre_eV": -10.91, "lower_mark_eV": -11.1, "upper_mark_eV": -10.8}, "Pu 6d": {"electrons_per_atom": 1.0, "centre_eV": -5.83, "lower_mark_eV": null, "upper_mark_eV": -5.4}, "Pu 5f": {"electrons_per_atom": 6.0, "centre_eV": -0.33, "lower_mark_eV": -1.0, "upper_mark_eV": 0.0}, "Cl 3p": {"electrons_per_atom": 5.6, "centre_eV": -5.49, "lower_mark_eV": -6.1, "upper_mark_eV": -5.1}}, "shares_within_0.3_eV_of_the_valence_band_top_percent": {"Pu 5f": 97, "Cl 3p": 1, "the rest": 2}, "shares_within_0.3_eV_of_the_conduction_band_bottom_percent": {"Pu 6d": 2, "Cl 3p": 2, "the rest": 96}, "shares_of_the_highest_filled_state_percent": {"Pu 5f": 96, "Cl 3p": 2, "the rest": 1}, "shares_of_the_lowest_empty_state_percent": {"Pu 6d": 2, "the rest": 98}, "other_spins_edge_below_the_valence_band_top_eV": 4.97, "other_spins_edge_above_the_conduction_band_bottom_eV": 0.11, "top_and_bottom_have_opposite_spins": false}, "ground_state": {"method": "r²SCAN+U", "program": "dft", "energy_above_hull_meV_per_atom": 5, "magnetic_order": "ferromagnetic", "kind_of_order_is_decided_in_this_method": false}, "notes_on_the_results": {"notes": ["Part of Pu 6d lies far down, among the s bands, which pull its lower mark down to −8.3 eV, so that isn't given as a value.", "The highest energy at which Cs 5p holds most of the states is −10.73 eV, and the next band begins 4.20 eV above that.", "The rest of the states lies in shells that aren't named, such as most elements' outer s, or in no orbital, as between the atoms. At the conduction-band bottom it is so large that the named shells are a poor description. Most metals' empty p shells aren't projected on, so their neighbours' counts and shares take in part of that weight.", "The remaining notes are on the crystal's structure and ground state.", "The crystal's relaxation moved far from the starting structure.", "The crystal's relaxation began in space group P4/mnc with 22 atoms in the primitive cell, and didn't keep that symmetry.", "The lowest calculated mixture of competing phases rests on the fitted energy of Pu, with which that metal's compounds can be off by 1 eV for each of its atoms. Alloys and other metal-rich compounds of Pu are left out in r²SCAN+U, and one of them might lower the mixture.", "The ground state's moments on plutonium are the spins alone, without the orbital moments that spin–orbit coupling brings. The real moments on plutonium, and their order, may be quite different, or they may vanish.", "The magnetic order is undecided, since the lowest states are too close to rank with confidence.", "The gap depends on the order: in r²SCAN+U and on the same k-points, another state, with opposed spins and no net moment, has a gap that is 0.06 eV wider.", "The electrons with a U may settle in several states, and this is the lowest that a search found in this cell. An order of f orbitals can distort a crystal far more here than it really does."]}, "run_times": {"this_property": ["r²SCAN+U single point with density of states (22 atoms, 3×3×3 k-mesh, 6×6×6 k-mesh for the density of states, spin-polarised): 3.8 min on 16 vCPUs (Intel Xeon)."]}}